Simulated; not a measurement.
{"material": "amorphous Y₉₁Al₉ oxide", "family": "amorphous high-κ oxides", "design": {"base": "Y", "second": "Al", "second_percent": 9, "third": null, "third_percent": 0, "fourth": null, "fourth_percent": 0, "nitrogen": 0}, "nominal_atomic_percent": {"Al": 3.6, "O": 60.0, "Y": 36.4}, "method": "One cell of this glass, which learned potentials quenched from the melt and DFT then relaxed. One cell's values scatter about the glass's. Springs kept the hot anions from pairing. So fast a quench leaves more disorder than a real glass has, and the composition may really crystallise or unmix. VASP then calculated the cells in r²SCAN+rVV10 at one k-point, without spin. A cell counts as relaxed if no force is over 0.15 eV/Å. A learned potential proposes how the ions follow a strain or a field, and directions in which it slides are pinned. That can leave one cell's modulus a fifth too high. The moduli are Voigt's averages, an upper bound. Neighbours are counted within 1.32 times the cation's usual distance to its three nearest anions, and their means are over the cations. The mean bond length averages each kind of bond's median. The formation energy is from the elements' crystals and molecules, whose runs had their own cutoff and k-meshes, with no correction. The electrons' responses are plain r²SCAN's. The spectrum is of independent electrons on a finer mesh, with the empty bands raised by HSE06's shift. Tauc's line is fitted where α is 30,000 to 200,000 per cm, and no gap is given where it ends well below the cells' lowest transitions. The index is at 633 nm, from ε∞ in a finite field, with that spectrum's dispersion.", "check_against_measurements": {"summary": "Against measurements on dense films and bulk glasses of oxides and oxynitrides, this method's mean error, and its root-mean-square error in a change, were: density 1% low and 5% (45 cases); Young's modulus 18% low and 21% (29 cases); index 1% high and 3% (34 cases); dielectric constant κ 3% low and 37% (76 cases); Tauc gap 13% low and 23% (31 cases, and 1 with no value). Over amorphous materials of all sorts, they were 1% high and 2% for 50 bond lengths, and 1% high and 13% for 53 coordination numbers. No formation energy or thermal conductivity was compared.", "properties": {"density": {"bar": "met", "least_change_taken_as_resolved": "12%"}, "Young's modulus": {"bar": "missed, with an error in a change of 21% (23% among films), against a bar of 11% and 64% for predicting no change", "least_change_taken_as_resolved": "26%"}, "refractive index": {"bar": "missed, with an error in a change of 4.1% among films, against a bar of 3.5% and 19% for predicting no change", "least_change_taken_as_resolved": "7%"}, "dielectric constant κ": {"bar": "missed, with an error in a change of 37% (45% among films), against a bar of 15% and 90% for predicting no change", "least_change_taken_as_resolved": "57%"}, "Tauc gap": {"bar": "missed, with an error in a change of 23%, against a bar of 9% and 39% for predicting no change", "least_change_taken_as_resolved": "26%"}, "mean bond length": {"bar": "missed, with an error in a change of 2.7% among films, against a bar of 2% and 22% for predicting no change", "least_change_taken_as_resolved": "4%"}, "mean coordination number": {"bar": "missed, with an error in a change of 13% (15% among films), against a bar of 10% and 69% for predicting no change", "least_change_taken_as_resolved": "17%"}}}, "atoms_in_the_cell": {"Al": 3, "O": 60, "Y": 37}, "density_g_per_cm3": 4.864, "youngs_modulus_gpa": 99.224, "mean_coordination": 5.875, "mean_bond_length_angstrom": 2.256, "formation_energy_ev_per_atom": -3.738, "static_dielectric_constant": 16.128, "refractive_index": 1.951, "tauc_gap_ev": 5.133, "bulk_modulus_gpa": 87.13, "shear_modulus_gpa": 37.866, "electronic_dielectric_constant": 3.698, "hse06_gap_between_levels_at_gamma_ev": 4.598, "failures": [], "structure_from_the_learned_potential": {"cubic_cell_side_angstrom": 11.418, "positions_angstrom": {"Al": [[8.548, 9.71, 10.637], [1.142, 3.724, 11.012], [6.005, 9.814, 4.232]], "O": [[9.168, 8.467, 3.4], [1.398, 11.335, 4.359], [7.701, 6.307, 6.457], [9.292, 4.917, 4.301], [7.541, 10.71, 0.351], [8.977, 2.165, 10.144], [6.659, 9.17, 5.759], [0.036, 3.157, 3.512], [5.752, 1.817, 1.759], [1.515, 8.992, 6.401], [9.826, 8.852, 6.443], [1.636, 9.108, 9.495], [4.004, 3.102, 3.472], [7.215, 11.155, 3.99], [7.731, 8.862, 9.32], [11.103, 4.143, 0.503], [5.498, 4.643, 5.734], [7.094, 2.927, 4.042], [2.308, 2.996, 0.693], [3.299, 5.692, 1.845], [8.378, 5.978, 9.883], [9.72, 2.809, 6.201], [10.611, 7.928, 9.448], [1.287, 2.727, 6.182], [10.349, 5.888, 6.901], [1.869, 5.107, 10.235], [9.237, 8.636, 0.479], [2.008, 4.986, 4.654], [1.628, 8.575, 3.413], [7.26, 0.296, 7.47], [0.53, 7.283, 0.514], [6.066, 2.15, 10.323], [6.013, 7.603, 0.591], [7.685, 3.807, 1.022], [11.367, 6.914, 4.512], [4.194, 7.724, 4.637], [3.164, 6.346, 7.008], [3.394, 8.73, 1.233], [1.602, 0.013, 7.878], [11.244, 9.843, 2.021], [1.147, 11.154, 0.036], [3.589, 1.371, 9.524], [5.556, 5.044, 9.791], [9.99, 11.149, 4.298], [5.441, 7.754, 7.896], [9.521, 1.266, 1.523], [10.277, 0.133, 6.982], [4.068, 10.264, 7.565], [9.974, 10.714, 10.102], [7.282, 3.145, 7.876], [4.466, 10.718, 4.147], [5.006, 9.746, 10.015], [4.428, 1.503, 5.978], [6.424, 6.135, 3.121], [3.673, 3.332, 7.828], [3.773, 11.363, 0.746], [3.781, 7.148, 9.852], [6.224, 8.981, 2.716], [9.588, 6.087, 1.663], [0.562, 2.53, 9.854]], "Y": [[7.741, 4.07, 5.819], [9.252, 6.986, 5.095], [9.659, 3.884, 2.307], [6.071, 7.176, 9.933], [5.401, 9.852, 0.701], [9.111, 7.184, 8.126], [2.138, 7.128, 5.11], [6.125, 9.831, 8.027], [0.014, 9.275, 11.096], [7.406, 3.986, 9.977], [3.181, 8.305, 8.067], [5.622, 6.796, 5.986], [2.124, 10.388, 2.155], [2.147, 3.948, 2.697], [11.262, 4.547, 5.484], [3.609, 5.195, 8.855], [0.102, 9.572, 4.702], [5.546, 1.307, 3.966], [8.494, 10.606, 5.823], [7.545, 1.569, 0.485], [5.384, 1.9, 8.124], [6.045, 4.054, 2.602], [9.112, 10.588, 2.391], [2.595, 6.889, 0.145], [10.804, 1.179, 11.134], [3.06, 11.121, 5.879], [3.568, 3.682, 5.651], [11.202, 1.461, 5.069], [7.767, 7.398, 1.896], [10.308, 6.123, 11.009], [1.846, 2.079, 8.2], [2.959, 10.798, 9.998], [4.597, 7.339, 2.601], [4.187, 1.963, 0.176], [11.091, 7.624, 2.461], [8.985, 1.652, 7.991], [0.007, 9.851, 7.961]]}}, "structure_relaxed_by_dft": {"cubic_cell_side_angstrom": 11.392, "positions_angstrom": {"Al": [[8.532, 9.683, 10.624], [1.127, 3.716, 10.977], [5.979, 9.787, 4.215]], "O": [[9.143, 8.457, 3.401], [1.399, 11.319, 4.335], [7.685, 6.283, 6.451], [9.27, 4.9, 4.299], [7.528, 10.675, 0.366], [8.951, 2.151, 10.131], [6.645, 9.141, 5.735], [0.035, 3.155, 3.497], [5.74, 1.815, 1.757], [1.523, 8.995, 6.382], [9.796, 8.828, 6.439], [1.643, 9.064, 9.492], [3.989, 3.089, 3.449], [7.19, 11.127, 3.971], [7.713, 8.844, 9.309], [11.07, 4.132, 0.5], [5.486, 4.622, 5.703], [7.088, 2.911, 4.024], [2.275, 2.966, 0.686], [3.282, 5.677, 1.836], [8.353, 5.97, 9.874], [9.707, 2.801, 6.183], [10.582, 7.922, 9.426], [1.298, 2.718, 6.159], [10.326, 5.866, 6.902], [1.876, 5.087, 10.208], [9.218, 8.596, 0.48], [2.003, 4.98, 4.623], [1.625, 8.56, 3.404], [7.252, 0.294, 7.444], [0.533, 7.262, 0.518], [6.054, 2.134, 10.296], [5.98, 7.559, 0.6], [7.651, 3.808, 1.01], [11.338, 6.909, 4.517], [4.191, 7.74, 4.623], [3.165, 6.333, 6.973], [3.384, 8.711, 1.224], [1.603, 0.005, 7.894], [11.211, 9.832, 2.025], [1.15, 11.139, 0.037], [3.584, 1.382, 9.504], [5.543, 5.019, 9.766], [9.959, 11.132, 4.289], [5.438, 7.729, 7.872], [9.494, 1.282, 1.536], [10.267, 0.125, 6.957], [4.068, 10.245, 7.546], [9.951, 10.695, 10.101], [7.277, 3.13, 7.855], [4.439, 10.69, 4.111], [4.996, 9.714, 9.989], [4.409, 1.494, 5.958], [6.418, 6.125, 3.148], [3.672, 3.325, 7.799], [3.769, 11.344, 0.74], [3.79, 7.126, 9.814], [6.22, 8.956, 2.702], [9.569, 6.072, 1.676], [0.54, 2.53, 9.814]], "Y": [[7.73, 4.06, 5.805], [9.222, 6.972, 5.084], [9.617, 3.864, 2.305], [6.064, 7.155, 9.909], [5.384, 9.83, 0.705], [9.081, 7.167, 8.109], [2.137, 7.119, 5.088], [6.12, 9.804, 8.006], [0.02, 9.26, 11.085], [7.398, 3.969, 9.965], [3.183, 8.288, 8.046], [5.615, 6.778, 5.956], [2.129, 10.381, 2.168], [2.122, 3.932, 2.678], [11.239, 4.537, 5.476], [3.606, 5.183, 8.824], [0.099, 9.556, 4.691], [5.526, 1.306, 3.952], [8.469, 10.575, 5.809], [7.523, 1.557, 0.486], [5.38, 1.898, 8.099], [6.021, 4.049, 2.604], [9.068, 10.571, 2.392], [2.597, 6.882, 0.128], [10.785, 1.193, 11.13], [3.048, 11.086, 5.862], [3.545, 3.674, 5.629], [11.173, 1.463, 5.041], [7.75, 7.375, 1.893], [10.28, 6.117, 10.992], [1.846, 2.074, 8.182], [2.946, 10.779, 9.976], [4.588, 7.321, 2.586], [4.176, 1.973, 0.174], [11.068, 7.614, 2.458], [8.986, 1.648, 7.974], [0.001, 9.818, 7.955]]}}, "run_times": ["melt and quench on the learned potential PET-MAD-S 1.6 (with VASP's single points, to correct its pressure), 6 runs (100 atoms): 5,795 to 10,186 s each on 4 vCPUs (AMD EPYC).", "r²SCAN+rVV10 relaxation in VASP, 6 runs (100 atoms): 400 to 1,085 s each on 16 vCPUs (AMD EPYC).", "r²SCAN response to a field in VASP, 4 runs (100 atoms): 1,410 to 2,270 s each on 16 vCPUs (AMD EPYC, Intel Xeon).", "r²SCAN+rVV10 force constants in VASP, 4 runs (100 atoms): 630 to 756 s each on 16 vCPUs (AMD EPYC, Intel Xeon).", "r²SCAN+rVV10 elastic constants in VASP, 6 runs (100 atoms): 788 to 1,723 s each on 16 vCPUs (AMD EPYC, Intel Xeon).", "HSE06 levels in VASP, 4 runs (100 atoms): 346 to 524 s each on 16 vCPUs (AMD EPYC).", "r²SCAN optical spectrum in VASP, 4 runs (100 atoms): 861 to 1,380 s each on 16 vCPUs (AMD EPYC, Intel Xeon)."]}